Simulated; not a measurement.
{"material": "MoAl₅ on InAlP₂(001)", "family": "metallic compounds on III–V and II–VI semiconductors", "design": {"semiconductor": "InAlP2", "face": "(001)", "contact": "MoAl5"}, "name": "MoAl₅ on InAlP₂(001)", "semiconductor": "InAlP2", "semiconductor_face": "(001)", "contact": "MoAl5", "contact_structure": "relaxed from COD 1522874", "contact_space_group": "P6_322", "spin": "none, so any magnetic order is left out", "terminating_element": null, "segregated_element": null, "method": "Periodic cells of alternating semiconductor and contact, each with two interfaces and its own orientation of the contact, which takes the strain. The learned potential PET-MAD chose each cell's endings and arrangement. Our DFT code then relaxed all but the semiconductor's middle in r²SCAN (PAW, 480 eV). A barrier joins r²SCAN's Fermi level to the bulk's HSE06 band edges through the electrostatic potential in that middle, with spin–orbit coupling in the valence edge. It and the interface energy are means of the cell's two interfaces. The interface energy is against the bulk semiconductor and the strained contact, whose strain energy is the learned potential's, at the chemical potentials given, which are in the middle of any range that is left free, and against the pure element for any added atoms. That with no reservoir has each cell at the potentials that favour it least, of those that the two crystals allow with the difference between the two mixed elements held as given. A relaxation has settled once its forces are under 0.12 eV/Å and the next step promises under 0.03 eV, or once they are under 0.35 eV/Å and two steps have gained under 0.03 eV.", "check_against_measurements": {"summary": "This method failed its comparison with measurements on such contacts. Against 47 published barriers of cleanly laid contacts on III–V crystals, nearly all pure metals and two on an antimony-covered face, it was 0.30 eV off (root mean square), and 0.19 eV too low on average. The difference between two contacts on one crystal was 0.22 eV off, which is worse than the 0.17 eV of predicting none, though the difference between two semiconductors under one metal did beat that. These compounds, the ordered alloys and interface energies are unchecked. So these values are this method's, and aren't known to be a real contact's.", "properties": {}}, "notes": ["with one cell, the barrier is that of the arrangement found, and another search could give a different one", "every interface is clean and at 0 K; the search lets the outer 3 to 4 Å of each crystal mix, which for a reactive metal can take up most or all of the contact, as that may be only 11 Å thick", "the search is short and can miss the lowest arrangement, and the barriers have no image lowering or band bending", "the k-mesh is shifted to leave out the zone's centre, so states at a band's very edge aren't sampled; a negative barrier means that the Fermi level lies in the band, and its size is rough", "VASP supplied the band edges' small steps from the k-mesh to the true extrema, and the spin–orbit shift", "the two mixed elements' chemical potentials differ as the energies of formation of InP and AlP do, or as nearly as the contact allows", "InAlP₂ is an ordered crystal, which stands for the alloy with equal parts"], "caution": "Some of these results are doubtful; see the notes after them.", "electron_barrier_eV": 1.18, "hole_barrier_eV": 1.05, "hse06_band_gap_eV": 2.23, "interface_energy_J_per_m2": 0.87, "interface_energy_with_no_reservoir_J_per_m2": 0.87, "values_are": "means over the cells", "cells_without_a_result": 0, "barrier_standard_error_eV": 0.14, "barrier_standard_error_is": "from the 0.14 eV by which such a contact's cells usually scatter", "chemical_potentials_against_the_elements_eV": {"In": 0.0, "Al": -0.32, "P": -0.94, "Mo": 0.0}, "cells": [{"contact_face": "(0001)", "contact_strains_percent": [-1.2, -4.9], "area_angstrom2": 96.6, "formula": "Al109In30Mo20P48", "electron_barrier_eV": 1.18, "hole_barrier_eV": 1.05, "interface_energy_J_per_m2": 0.87, "rough_electron_barriers_at_the_semiconductors_upper_and_lower_faces_from_the_field_in_its_middle_eV": [1.11, 1.24], "k_mesh": [4, 2, 1], "largest_force_eV_per_angstrom": 0.106, "relaxation_settled": true, "thickest_mixed_layer_angstrom": 0.0, "contact_atoms": 105, "contact_atoms_over_3.6_angstrom_from_the_semiconductors": 75, "structure_from_the_learned_potential": {"lattice_angstrom": [[-8.024, 0.0, 0.0], [-4.012, -12.035, 0.0], [2.621, 4.821, 41.356]], "species": ["Al", "Al", "Al", "Al", "Al", "Al", "Al", "Al", "Al", "Al", "Al", "Al", "Al", "Al", "Al", "Mo", "Mo", "Mo", "Mo", "Mo", "Al", "Al", "Al", "Al", "Al", "Al", "Al", "Al", "Al", "Al", "In", "In", "In", "In", "In", "In", "P", "P", "P", "P", "P", "P", "Al", "Al", "Al", "Al", "Al", "Al", "P", "P", "P", "P", "P", "P", "In", "In", "In", "In", "In", "In", "P", "P", "P", "P", "P", "P", "Al", "Al", "Al", "Al", "Al", "Al", "P", "P", "P", "P", "P", "P", "In", "In", "In", "In", "In", "In", "P", "P", "P", "P", "P", "P", "Al", "Al", "Al", "Al", "Al", "Al", "P", "P", "P", "P", "P", "P", "In", "In", "In", "In", "In", "In", "P", "P", "P", "P", "P", "P", "Al", "Al", "Al", "Al", "Al", "Al", "P", "P", "P", "P", "P", "P", "In", "In", "In", "In", "In", "In", "Al", "Al", "Al", "Al", "Al", "Al", "Al", "Al", "Mo", "Al", "Al", "Mo", "Mo", "Mo", "Mo", "Al", "Al", "Al", "Al", "Al", "Al", "Al", "Al", "Al", "Al", "Al", "Al", "Al", "Al", "Al", "Al", "Al", "Al", "Al", "Al", "Al", "Al", "Al", "Al", "Al", "Mo", "Mo", "Mo", "Mo", "Mo", "Al", "Al", "Al", "Al", "Al", "Al", "Al", "Al", "Al", "Al", "Al", "Al", "Al", "Al", "Al", "Al", "Al", "Al", "Al", "Al", "Al", "Al", "Al", "Al", "Al", "Mo", "Mo", "Mo", "Mo", "Mo"], "cartesian_positions_angstrom": [[-7.386, -1.587, -14.638], [-3.384, -8.8, -14.642], [-6.017, -4.054, -14.64], [-10.02, -11.282, -14.622], [-6.02, -8.831, -14.618], [-4.664, -1.574, -14.622], [-8.671, -8.779, -14.62], [-10.03, -6.446, -14.62], [-3.378, -3.987, -14.618], [-7.396, -6.389, -14.608], [-8.664, -3.962, -14.6], [-4.65, -6.375, -14.596], [-2.011, -1.599, -14.557], [-7.38, -11.204, -14.527], [-4.644, -11.189, -14.511], [-10.048, -9.659, -12.599], [-6.033, -2.434, -12.592], [-2.021, -4.849, -12.53], [-6.032, -7.214, -12.517], [-2.016, -0.003, -12.285], [-3.375, -2.447, -12.273], [-7.387, -9.589, -12.264], [-3.351, -7.247, -12.252], [-7.367, -4.816, -12.244], [-7.355, -0.035, -12.216], [-8.679, -2.462, -12.224], [-4.668, -9.581, -12.223], [-8.706, -7.257, -12.204], [-4.688, -4.807, -12.204], [-4.7, -0.03, -12.176], [-10.033, -9.868, -9.94], [-6.018, -2.178, -9.938], [-2.01, -5.518, -9.904], [-6.02, -6.507, -9.901], [-6.015, -10.492, -9.811], [-2.006, -1.526, -9.807], [-4.013, -6.016, -8.321], [-8.025, -6.006, -8.321], [-8.046, -10.024, -8.298], [-4.035, -2.002, -8.296], [-7.999, -1.996, -8.293], [-3.989, -10.029, -8.29], [-4.017, -4.02, -7.0], [-4.001, -8.007, -6.998], [-8.029, -8.003, -7.001], [-8.013, -4.014, -6.997], [-4.034, 0.006, -6.984], [-12.008, -12.029, -6.977], [-10.026, -8.029, -5.693], [-2.003, -4.016, -5.704], [-6.016, -8.018, -5.705], [-6.014, -4.006, -5.692], [-10.024, -12.035, -5.672], [-6.016, -12.035, -5.704], [-10.03, -10.03, -4.14], [-2.006, -6.018, -4.14], [-6.018, -10.03, -4.14], [-6.018, -6.018, -4.14], [-6.018, -2.006, -4.14], [-2.006, -2.006, -4.14], [-8.024, -10.03, -2.588], [-8.024, -6.018, -2.588], [-4.012, -10.03, -2.588], [-4.012, -6.018, -2.588], [-4.012, -2.006, -2.588], [-8.024, -2.006, -2.588], [-8.024, -8.024, -1.294], [-8.024, -4.012, -1.294], [-4.012, -8.024, -1.294], [-4.012, -4.012, -1.294], [-8.024, -12.035, -1.294], [0.0, 0.0, -1.294], [-10.03, -8.024, 0.0], [-2.006, -4.012, 0.0], [-6.018, -8.024, 0.0], [-6.018, -4.012, 0.0], [-10.03, -12.035, 0.0], [-6.018, -12.035, 0.0], [-10.03, -10.03, 1.552], [-2.006, -6.018, 1.552], [-6.018, -10.03, 1.552], [-6.018, -6.018, 1.552], [-6.018, -2.006, 1.552], [-2.006, -2.006, 1.552], [-8.024, -10.03, 3.104], [-8.024, -6.018, 3.104], [-4.012, -10.03, 3.104], [-4.012, -6.018, 3.104], [-4.012, -2.006, 3.104], [-8.024, -2.006, 3.104], [-8.024, -8.024, 4.398], [-8.024, -4.012, 4.398], [-4.012, -8.024, 4.398], [-4.012, -4.012, 4.398], [-8.024, -12.035, 4.398], [0.0, 0.0, 4.398], [-10.03, -7.991, 5.676], [-2.006, -4.016, 5.709], [-6.018, -8.033, 5.709], [-6.018, -4.058, 5.676], [-10.03, -12.042, 5.675], [-6.017, -12.041, 5.716], [-6.023, -2.041, 7.181], [-10.035, -10.007, 7.182], [-2.01, -2.015, 7.281], [-10.034, -6.018, 7.279], [-6.022, -6.031, 7.28], [-6.022, -10.031, 7.283], [-3.962, -10.011, 8.783], [-7.973, -2.043, 8.781], [-8.083, -10.012, 8.78], [-4.07, -2.045, 8.779], [-4.015, -6.032, 8.849], [-8.028, -6.03, 8.848], [-8.137, -12.047, 10.013], [-7.915, -0.01, 10.019], [-3.989, -8.044, 10.152], [-4.039, -4.015, 10.141], [-8.051, -8.045, 10.147], [-7.999, -4.015, 10.142], [-2.011, -0.022, 11.047], [-2.008, -3.819, 11.427], [-6.022, -8.259, 11.431], [-10.029, -12.052, 11.493], [-10.029, -7.889, 11.504], [-6.018, -4.182, 11.492], [-2.032, -1.662, 12.949], [-6.044, -10.421, 12.953], [-6.047, -2.142, 13.077], [-6.05, -6.333, 13.086], [-10.051, -9.934, 13.087], [-2.023, -5.734, 13.093], [-7.392, -0.035, 15.316], [-3.417, -2.488, 15.352], [-7.424, -9.563, 15.344], [-7.411, -4.788, 15.364], [-3.395, -7.278, 15.374], [-4.737, -0.051, 15.35], [-4.704, -9.582, 15.392], [-4.726, -4.804, 15.418], [-6.063, -12.042, 15.406], [-8.713, -2.473, 15.409], [-8.742, -7.282, 15.431], [-6.062, -7.174, 15.703], [-2.051, -4.899, 15.722], [-6.061, -2.407, 15.745], [-10.069, -9.692, 15.761], [-7.46, -11.175, 17.64], [-4.715, -11.195, 17.661], [-2.062, -1.598, 17.696], [-7.462, -6.358, 17.75], [-3.431, -3.954, 17.765], [-4.692, -6.379, 17.772], [-7.44, -1.571, 17.772], [-8.722, -3.982, 17.783], [-3.434, -8.783, 17.776], [-6.08, -8.824, 17.774], [-6.08, -4.045, 17.794], [-10.102, -11.29, 17.786], [-10.093, -6.455, 17.804], [-4.701, -1.579, 17.792], [-8.712, -8.803, 17.807], [-4.742, -9.645, 19.977], [-8.751, -7.225, 20.009], [-4.741, -4.818, 20.0], [-8.762, -2.406, 19.985], [-8.743, -12.027, 19.984], [-6.081, -7.227, 20.017], [-2.073, -4.819, 20.023], [-6.08, -2.411, 20.02], [-6.083, -12.034, 19.963], [-10.091, -9.637, 20.021], [-3.406, -7.234, 20.052], [-7.42, -4.824, 20.046], [-3.401, -2.41, 20.029], [-11.432, -12.045, 20.02], [-7.414, -9.642, 20.032], [-10.088, -8.05, 22.268], [-6.073, -5.646, 22.261], [-2.06, -3.235, 22.251], [-6.071, -0.826, 22.243], [-6.07, -10.46, 22.239], [-4.743, -8.048, 22.266], [-8.757, -5.633, 22.266], [-4.738, -3.23, 22.26], [-0.73, -0.82, 22.239], [-8.752, -10.448, 22.258], [-7.42, -8.046, 22.27], [-3.41, -5.644, 22.277], [-7.416, -3.233, 22.262], [-3.405, -0.824, 22.248], [-11.43, -10.454, 22.26], [-4.728, -9.63, 24.521], [-8.753, -7.214, 24.529], [-4.736, -4.826, 24.533], [-8.747, -2.404, 24.51], [-8.748, -12.038, 24.514], [-3.393, -7.219, 24.536], [-7.409, -4.818, 24.498], [-3.394, -2.407, 24.498], [-11.416, -12.037, 24.493], [-7.405, -9.632, 24.49], [-6.07, -7.228, 24.494], [-2.064, -4.824, 24.488], [-6.071, -2.413, 24.474], [-6.07, -12.041, 24.464], [-10.087, -9.631, 24.487]]}, "structure_relaxed_in_r2scan": {"lattice_angstrom": [[-8.024, 0.0, 0.0], [-4.012, -12.035, 0.0], [2.593, 4.82, 41.377]], "species": ["Al", "Al", "Al", "Al", "Al", "Al", "Al", "Al", "Al", "Al", "Al", "Al", "Al", "Al", "Al", "Mo", "Mo", "Mo", "Mo", "Mo", "Al", "Al", "Al", "Al", "Al", "Al", "Al", "Al", "Al", "Al", "In", "In", "In", "In", "In", "In", "P", "P", "P", "P", "P", "P", "Al", "Al", "Al", "Al", "Al", "Al", "P", "P", "P", "P", "P", "P", "In", "In", "In", "In", "In", "In", "P", "P", "P", "P", "P", "P", "Al", "Al", "Al", "Al", "Al", "Al", "P", "P", "P", "P", "P", "P", "In", "In", "In", "In", "In", "In", "P", "P", "P", "P", "P", "P", "Al", "Al", "Al", "Al", "Al", "Al", "P", "P", "P", "P", "P", "P", "In", "In", "In", "In", "In", "In", "P", "P", "P", "P", "P", "P", "Al", "Al", "Al", "Al", "Al", "Al", "P", "P", "P", "P", "P", "P", "In", "In", "In", "In", "In", "In", "Al", "Al", "Al", "Al", "Al", "Al", "Al", "Al", "Mo", "Al", "Al", "Mo", "Mo", "Mo", "Mo", "Al", "Al", "Al", "Al", "Al", "Al", "Al", "Al", "Al", "Al", "Al", "Al", "Al", "Al", "Al", "Al", "Al", "Al", "Al", "Al", "Al", "Al", "Al", "Al", "Al", "Mo", "Mo", "Mo", "Mo", "Mo", "Al", "Al", "Al", "Al", "Al", "Al", "Al", "Al", "Al", "Al", "Al", "Al", "Al", "Al", "Al", "Al", "Al", "Al", "Al", "Al", "Al", "Al", "Al", "Al", "Al", "Mo", "Mo", "Mo", "Mo", "Mo"], "cartesian_positions_angstrom": [[-7.362, -1.588, -14.646], [-3.354, -8.802, -14.644], [-6.013, -4.031, -14.648], [-10.027, -11.256, -14.635], [-6.009, -8.819, -14.638], [-4.658, -1.569, -14.625], [-8.665, -8.783, -14.623], [-10.023, -6.426, -14.625], [-3.356, -3.989, -14.621], [-7.37, -6.393, -14.606], [-8.659, -3.966, -14.603], [-4.65, -6.375, -14.593], [-1.995, -1.593, -14.595], [-7.373, -11.213, -14.563], [-4.658, -11.184, -14.558], [-10.039, -9.652, -12.564], [-6.03, -2.433, -12.564], [-2.021, -4.832, -12.505], [-6.031, -7.226, -12.492], [-2.019, -0.002, -12.355], [-3.367, -2.446, -12.333], [-7.374, -9.608, -12.324], [-3.339, -7.252, -12.286], [-7.354, -4.826, -12.276], [-7.343, -0.035, -12.272], [-8.684, -2.448, -12.266], [-4.675, -9.595, -12.269], [-8.714, -7.254, -12.214], [-4.703, -4.812, -12.213], [-4.717, -0.029, -12.205], [-10.034, -9.86, -9.9], [-6.027, -2.198, -9.901], [-2.017, -5.51, -9.87], [-6.028, -6.522, -9.863], [-6.014, -10.462, -9.843], [-2.015, -1.555, -9.842], [-4.017, -6.022, -8.313], [-8.032, -6.006, -8.314], [-8.025, -10.024, -8.3], [-4.019, -2.009, -8.299], [-8.027, -1.997, -8.292], [-4.009, -10.028, -8.287], [-4.019, -4.023, -6.992], [-4.008, -8.014, -6.988], [-8.031, -8.007, -6.994], [-8.024, -4.013, -6.99], [-4.028, 0.002, -6.987], [-12.021, -12.032, -6.978], [-10.03, -8.03, -5.69], [-2.01, -4.017, -5.694], [-6.021, -8.017, -5.696], [-6.02, -4.004, -5.692], [-10.028, -12.035, -5.679], [-6.02, -12.035, -5.695], [-10.03, -10.03, -4.14], [-2.006, -6.018, -4.14], [-6.018, -10.03, -4.14], [-6.018, -6.018, -4.14], [-6.018, -2.006, -4.14], [-2.006, -2.006, -4.14], [-8.024, -10.03, -2.588], [-8.024, -6.018, -2.588], [-4.012, -10.03, -2.588], [-4.012, -6.018, -2.588], [-4.012, -2.006, -2.588], [-8.024, -2.006, -2.588], [-8.024, -8.024, -1.294], [-8.024, -4.012, -1.294], [-4.012, -8.024, -1.294], [-4.012, -4.012, -1.294], [-8.024, -12.035, -1.294], [0.0, 0.0, -1.294], [-10.03, -8.024, 0.0], [-2.006, -4.012, 0.0], [-6.018, -8.024, 0.0], [-6.018, -4.012, 0.0], [-10.03, -12.035, 0.0], [-6.018, -12.035, 0.0], [-10.03, -10.03, 1.552], [-2.006, -6.018, 1.552], [-6.018, -10.03, 1.552], [-6.018, -6.018, 1.552], [-6.018, -2.006, 1.552], [-2.006, -2.006, 1.552], [-8.024, -10.03, 3.104], [-8.024, -6.018, 3.104], [-4.012, -10.03, 3.104], [-4.012, -6.018, 3.104], [-4.012, -2.006, 3.104], [-8.024, -2.006, 3.104], [-8.024, -8.024, 4.398], [-8.024, -4.012, 4.398], [-4.012, -8.024, 4.398], [-4.012, -4.012, 4.398], [-8.024, -12.035, 4.398], [0.0, 0.0, 4.398], [-10.03, -7.994, 5.681], [-2.006, -4.019, 5.713], [-6.017, -8.025, 5.714], [-6.017, -4.051, 5.681], [-10.03, -12.04, 5.679], [-6.017, -12.039, 5.719], [-6.017, -2.037, 7.186], [-10.03, -10.009, 7.186], [-2.004, -2.016, 7.276], [-10.028, -6.022, 7.281], [-6.015, -6.024, 7.283], [-6.016, -10.028, 7.278], [-3.962, -10.01, 8.78], [-7.974, -2.044, 8.778], [-8.072, -10.008, 8.776], [-4.058, -2.044, 8.774], [-4.008, -6.027, 8.848], [-8.022, -6.028, 8.846], [-8.124, -12.045, 9.999], [-7.917, -0.011, 10.005], [-3.985, -8.043, 10.14], [-4.028, -4.009, 10.136], [-8.046, -8.043, 10.139], [-7.994, -4.014, 10.136], [-2.006, -0.013, 11.065], [-1.998, -3.807, 11.429], [-6.017, -8.253, 11.426], [-10.022, -12.049, 11.459], [-10.025, -7.881, 11.494], [-6.01, -4.18, 11.484], [-2.004, -1.661, 12.959], [-6.041, -10.4, 12.958], [-6.01, -2.117, 13.032], [-6.003, -6.32, 13.057], [-10.04, -9.951, 13.036], [-2.011, -5.737, 13.065], [-7.368, -0.052, 15.356], [-3.394, -2.476, 15.4], [-7.402, -9.587, 15.398], [-7.397, -4.828, 15.384], [-3.384, -7.256, 15.389], [-4.738, -0.032, 15.42], [-4.71, -9.576, 15.451], [-4.71, -4.818, 15.443], [-6.044, -12.034, 15.43], [-8.714, -2.455, 15.475], [-8.735, -7.244, 15.478], [-6.05, -7.179, 15.684], [-2.04, -4.882, 15.699], [-6.052, -2.428, 15.703], [-10.072, -9.673, 15.714], [-7.43, -11.176, 17.684], [-4.708, -11.202, 17.687], [-2.064, -1.585, 17.726], [-7.44, -6.363, 17.756], [-3.424, -3.952, 17.768], [-4.706, -6.376, 17.768], [-7.422, -1.567, 17.77], [-8.733, -3.979, 17.788], [-3.422, -8.777, 17.778], [-6.075, -8.809, 17.793], [-6.071, -4.025, 17.798], [-10.08, -11.244, 17.786], [-10.082, -6.42, 17.805], [-4.725, -1.583, 17.79], [-8.73, -8.794, 17.797], [-4.758, -9.643, 20.006], [-8.768, -7.23, 20.018], [-4.754, -4.821, 20.014], [-8.774, -2.41, 20.013], [-8.76, -12.034, 20.007], [-6.098, -7.228, 20.028], [-2.088, -4.816, 20.033], [-6.096, -2.414, 20.025], [-6.096, -12.035, 19.982], [-10.11, -9.635, 20.025], [-3.429, -7.227, 20.037], [-7.44, -4.82, 20.035], [-3.419, -2.406, 20.031], [-11.451, -12.037, 20.012], [-7.436, -9.639, 20.026], [-10.096, -8.06, 22.261], [-6.082, -5.653, 22.258], [-2.072, -3.244, 22.257], [-6.081, -0.84, 22.248], [-6.078, -10.467, 22.244], [-4.748, -8.05, 22.271], [-8.76, -5.639, 22.267], [-4.747, -3.238, 22.27], [-0.737, -0.827, 22.255], [-8.756, -10.454, 22.264], [-7.426, -8.06, 22.277], [-3.417, -5.657, 22.284], [-7.427, -3.244, 22.275], [-3.415, -0.834, 22.266], [-11.437, -10.468, 22.27], [-4.729, -9.632, 24.518], [-8.752, -7.217, 24.522], [-4.736, -4.825, 24.525], [-8.746, -2.404, 24.519], [-8.75, -12.044, 24.52], [-3.397, -7.222, 24.533], [-7.408, -4.82, 24.505], [-3.397, -2.407, 24.51], [-11.418, -12.039, 24.506], [-7.406, -9.634, 24.5], [-6.063, -7.224, 24.507], [-2.058, -4.818, 24.497], [-6.065, -2.412, 24.5], [-6.064, -12.038, 24.492], [-10.081, -9.634, 24.496]]}}], "notes_on_the_results": {"notes": ["along (001) this ordered alloy is a stack of pure planes, and the search tried only three of each face's four endings, so which parent compound's layer meets the contact, and a surplus of up to a plane, may come from that limit or from only a slight preference"]}, "run_times": ["structure search with the learned potential PET-MAD (207 atoms): 1,744 s on 16 vCPUs (AMD EPYC).", "r²SCAN relaxation in our DFT code (207 atoms): 178 s on 16 vCPUs (AMD EPYC).", "r²SCAN single point in our DFT code (207 atoms): 1,354 s on 16 vCPUs (AMD EPYC)."]}